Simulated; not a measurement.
{"formula": "C11H12F3NO2", "space_group": "P2_1", "property": "Bader charges", "method": {"name": "r²SCAN+rVV10, with Bader's analysis of the density", "program": "our DFT code", "known_error": "In our tests on over 100 crystals, our DFT code's and VASP's mean charges of an element differed by 0.01 e in the median, and by about 0.3 e at most, in perchlorates, where our DFT code's match a calculation with all the electrons."}, "notes": ["Sites are numbered by element in the order of the structure's list, and are given only where an element's atoms differ by 0.05 e or more.", "A Bader charge is not an oxidation state: in a salt it's usually smaller, and in an alloy it also counts how the atoms share the space.", "Our own script averages the atoms' charges, and gives any maximum of the density on a bond between two like atoms of a non-metal or metalloid to those atoms.", "The remaining notes are on the crystal's structure and ground state.", "In a crystal of molecules, the gap in r²SCAN+rVV10 was typically 35 to 45% narrower than by G₀W₀ in our tests."], "values": {"mean_charges_e": {"C": 0.32, "H": 0.06, "O": -0.86, "N": -0.52, "F": -0.67}, "charges_of_unlike_sites_e": {"C1": 0.26, "C2": -0.04, "C3": 0.56, "C4": 0.48, "C5": -0.03, "C6": -0.03, "C7": 0.55, "C8": -0.04, "C9": -0.04, "C10": 1.87, "C11": -0.03, "H1": 0.07, "H2": 0.09, "H3": 0.05, "H4": 0.06, "H5": 0.2, "H6": 0.03, "H7": 0.04, "H8": 0.03, "H9": 0.04, "H10": 0.05, "H11": 0.05, "H12": 0.06, "O1": -0.6, "O2": -1.13}, "mean_basin_volumes_Å3": {"C": 9.4, "H": 6.5, "O": 15.3, "N": 8.8, "F": 15.5}}, "structure": {"cell": {"a": 8.614, "b": 4.931, "c": 13.725, "beta": 107.16}, "sites": [["C", "2a", 0.1169, 0, 0.2681], ["C", "2a", 0.1359, 0.1138, 0.4476], ["C", "2a", 0.1757, 0.537, 0.8], ["C", "2a", 0.1833, 0.8297, 0.0263], ["C", "2a", 0.1852, 0.9456, 0.3805], ["C", "2a", 0.195, 0.0742, 0.5521], ["C", "2a", 0.2138, 0.8889, 0.2013], ["C", "2a", 0.2938, 0.7351, 0.4194], ["C", "2a", 0.305, 0.8658, 0.5906], ["C", "2a", 0.3425, 0.4262, 0.8413], ["C", "2a", 0.3541, 0.6968, 0.5242], ["H", "2a", 0.0522, 0.279, 0.4175], ["H", "2a", 0.0987, 0.2176, 0.2546], ["H", "2a", 0.115, 0.9139, 0.9529], ["H", "2a", 0.156, 0.2068, 0.6033], ["H", "2a", 0.1576, 0.7538, 0.7979], ["H", "2a", 0.1521, 0.6148, 0.0291], ["H", "2a", 0.2158, 0.6663, 0.2039], ["H", "2a", 0.3135, 0.8493, 0.0356], ["H", "2a", 0.3393, 0.9628, 0.2299], ["H", "2a", 0.3334, 0.6006, 0.3689], ["H", "2a", 0.3526, 0.8365, 0.6723], ["H", "2a", 0.4391, 0.5333, 0.5535], ["O", "2a", 0.0577, 0.1207, 0.7685], ["O", "2a", 0.1373, 0.9801, 0.1016], ["N", "2a", 0.051, 0.3764, 0.7696], ["F", "2a", 0.3632, 0.2821, 0.9274], ["F", "2a", 0.3879, 0.264, 0.7753], ["F", "2a", 0.4484, 0.6347, 0.8634]], "relaxed_in": "r²SCAN+rVV10", "starting_structure": "a measured one from the Crystallography Open Database"}, "ground_state": {"method": "r²SCAN+rVV10", "program": "our DFT code", "energy_above_hull_meV_per_atom": 352, "magnetic_order": "none"}, "notes_on_the_results": {"notes": ["The basins leave out 4% of the cell, where the density is under 0.001 electrons per bohr³.", "The remaining notes are on the crystal's structure and ground state.", "Its volume ends 10% smaller than in the measured structure from which it began. The calculation leaves out thermal and zero-point expansion."]}, "run_times": {"this_property": ["Our DFT code, r²SCAN+rVV10 single point with Bader charges (58 atoms, 80 k-points): 38 s on 16 vCPUs (Intel Xeon)."]}}